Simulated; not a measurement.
{"formula": "SbAsO4", "space_group": "C2/c", "property": "band gap", "method": {"name": "HSE06, without phonons or spin–orbit coupling, but for the values that name the coupling", "program": "dft", "known_error": "In our tests on 31 oxides and halides of Zn, Cd, Ga, In, Ge, Sn or Sb, HSE06's gap was nearly always narrower than the measured one, by 0.55 eV on average."}, "notes": ["HSE06's band edges were sought on its k-mesh, at points where the ground state's bands lie at or near their edges, and where its own levels pointed to a narrower gap. So a place that symmetry doesn't fix is usually taken from those bands, and is only rough.", "The change that spin–orbit coupling makes to the gap is from HSE06 made self-consistent with it.", "Coordinates of k are in the reciprocal axes of the conventional cell."], "values": {"band_gap_eV": 3.97, "gap_type": "indirect", "valence_top_at": "zone-boundary point k = (0.5, 0.5, 0)", "conduction_bottom_at": "zone-boundary point k = (1, 0, 0)", "least_direct_gap_eV": 4.08, "least_direct_gap_at": "near k = (0.44, 0, 0.08)", "band_gap_with_spin_orbit_eV": 3.97, "least_direct_gap_with_spin_orbit_eV": 4.09}, "structure": {"cell": {"a": 12.022, "b": 4.827, "c": 5.289, "beta": 104.64}, "sites": [["Sb", "4c", 0.25, 0.25, 0], ["As", "4e", 0, 0.1684, 0.25], ["O", "8f", 0.0891, 0.0876, 0.9634], ["O", "8f", 0.1934, 0.4387, 0.6671]], "relaxed_in": "r²SCAN", "starting_structure": "a calculated one from the Open Quantum Materials Database"}, "ground_state": {"method": "r²SCAN", "program": "dft", "energy_above_hull_meV_per_atom": 34, "band_gap_eV": 3.15, "band_gap_with_spin_orbit_eV": 3.15, "magnetic_order": "none"}, "notes_on_the_results": {"notes": ["The remaining notes are on the crystal's structure and ground state.", "Another structure of this formula, a measured one (COD 9011214) in space group P2_1/m, whose strongest bonds, judged by their lengths, form layers, lies 13 meV per atom below the crystal."]}, "run_times": {"this_property": ["HSE06 single point with band energies, 2 runs (12 atoms): 5 s (30 k-points, bands at 3 k-points) and 19 s (48 k-points, bands at 5 k-points) on 16 vCPUs.", "HSE06+SOC single point with band energies (12 atoms, 30 k-points, bands at 3 k-points): 78 s on 16 vCPUs (Intel Xeon).", "Together these used 27 vCPU-minutes."]}}